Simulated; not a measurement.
{"formula": "Zn2PN3", "space_group": "Cmc2_1", "property": "the gap in a hybrid whose share of exact exchange follows the crystal's screening", "method": {"name": "a dielectric-dependent hybrid, starting from the crystal as relaxed in r²SCAN", "program": "dft", "run_in": "DD-r²SCANH with spin–orbit coupling", "in_general": "DD-r²SCANH is r²SCAN with a share 1/ε∞ of exact exchange at every range. Elements beyond Ni bring spin–orbit coupling, except beside some lanthanides. Zero-point motion, narrowing wide gaps by up to 1 eV, is omitted. Allowing for both, over 39 solids (Riemelmoser et al., 2026, Nat. Commun. 17, 8323) its mean error was 0.1 eV for gaps under 4.5 eV and 0.4 above. HSE06 rivals it only below 2 eV. The DFT code gives the permittivity and the levels, and our own scripts find the band edges among them.", "caveats": ["This hybrid has no fitted number, but its authors chose r²SCAN as its base by agreement with measured band gaps, and this crystal may have been among those compared."]}, "notes": ["The DFT code calculated the crystal as relaxed in r²SCAN, with no atom moved, in the dielectric-dependent hybrid DD-r²SCANH, which here is r²SCAN with 19.9% exact exchange at every range."], "structure": {"cell": {"a": 9.329, "b": 5.448, "c": 4.931}, "sites": [["Zn", "8b", 0.165, 0.1593, 0], ["P", "4a", 0, 0.3401, 0.4871], ["N", "4a", 0, 0.3811, 0.8335], ["N", "8b", 0.1445, 0.1958, 0.4043]], "relaxed_in": "r²SCAN", "starting_structure": "a calculated one from the Materials Project"}, "values": {"band_gap_by_DD-r²SCANH_in_eV": 4.76, "excess_of_the_least_direct_gap_over_the_band_gap_by_DD-r²SCANH_in_eV": 0.8, "electronic_permittivity_by_r²SCAN": 5.02}, "notes_on_the_results": {"notes": ["That share is the inverse of the electronic permittivity, which by perturbation theory in r²SCAN is 5.02, the mean of the principal values 5.00, 5.00 and 5.06.", "Band gap in DD-r²SCANH, with spin–orbit coupling: 4.76 eV, indirect, from a point near k = (0, 0.67, 0) to Γ. The least direct gap is 5.56 eV, at Γ. Without the coupling the band gap is the same. Here k is in the reciprocal axes of the conventional cell."]}, "run_times": {"this_calculation": ["r²SCAN DFPT permittivity and Born charges with their ground state (12 atoms, 72 k-points, further k-points of its own for the field's response): 8 s on 16 vCPUs (AMD EPYC).", "r²SCAN-based global hybrid single point (12 atoms, 48 k-points): 12 s on 16 vCPUs (AMD EPYC).", "r²SCAN+SOC single point with band energies (12 atoms, 48 k-points, with a search for the band edges over many further k-points): 11 s on 16 vCPUs (AMD EPYC).", "r²SCAN-based global hybrid+SOC single point (12 atoms, 48 k-points): 84 s on 16 vCPUs (AMD EPYC).", "Together these used 31 vCPU-minutes."]}}